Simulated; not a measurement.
{"material": "amorphous Sb₃₅Te₆₅", "family": "selector and phase-change alloys", "design": {"base": "Sb", "second": "Te", "second_percent": 65, "third": null, "third_percent": 0, "fourth": null, "fourth_percent": 0}, "nominal_atomic_percent": {"Sb": 35.0, "Te": 65.0}, "method": "One cell of this glass, which learned potentials quenched from the melt and DFT then relaxed. One cell's values scatter about the glass's. The melts were cooled under a load, which was chosen to bring six trial glasses near their measured densities. So fast a quench leaves more disorder than a real glass has, and the composition may really crystallise or unmix. VASP then calculated the cells in r²SCAN+rVV10 at one k-point, without spin. A cell counts as relaxed if no force is over 0.15 eV/Å. A learned potential proposes how the ions follow a strain or a field, and directions in which it slides are pinned. That can leave one cell's modulus a fifth too high. The moduli are Voigt's averages, an upper bound. Neighbours are counted within 0.4 Å of the sum of their covalent radii but not across four-membered rings, and their means are over the atoms. The mean bond length averages each kind of bond's median. The formation energy is from the elements' crystals and molecules, whose runs had their own cutoff and k-meshes, with no correction. The electrons' responses are plain r²SCAN's. The spectrum is of independent electrons on a finer mesh, with the empty bands raised by HSE06's shift. Tauc's line is fitted where α is 100,000 to 400,000 per cm. The index is at 1550 nm, from that spectrum alone. The index leaves out the defects' absorption, below the Tauc gap or under 0.25 eV in r²SCAN. A nearly gapless cell's index can be a fifth from the others'.", "check_against_measurements": {"summary": "Against measurements on chalcogenide films and glasses, this method's mean error, and its root-mean-square error in a change, were: density 3% low and 4% (32 cases, and 1 with no value); Young's modulus 14% low and 20% (32 cases); index 7% high and 11% (18 cases); dielectric constant κ 4% high and 24% (8 cases, and 2 with no value); Tauc gap 22% low and 29% (27 cases). Over amorphous materials of all sorts, they were 1% high and 2% for 50 bond lengths, and 1% high and 13% for 53 coordination numbers. Between like materials the Tauc gap did no better than predicting no change. There were too few cases to judge dielectric constant κ. No formation energy or thermal conductivity was compared.", "properties": {"density": {"bar": "met", "least_change_taken_as_resolved": "10%"}, "Young's modulus": {"bar": "missed, with an error in a change of 20%, against a bar of 13% and 44% for predicting no change", "least_change_taken_as_resolved": "22%"}, "refractive index": {"bar": "missed, with an error in a change of 11%, against a bar of 3.5% and 22% for predicting no change", "least_change_taken_as_resolved": "13%"}, "mean bond length": {"bar": "missed, with an error in a change of 2.7% among films, against a bar of 2% and 22% for predicting no change", "least_change_taken_as_resolved": "4%"}, "mean coordination number": {"bar": "missed, with an error in a change of 13% (15% among films), against a bar of 10% and 69% for predicting no change", "least_change_taken_as_resolved": "17%"}}, "failed": {"Tauc gap, between like materials": "an error in a change of 29%, against a bar of 9% and 24% for predicting no change"}}, "atoms_in_the_cell": {"Sb": 34, "Te": 64}, "density_g_per_cm3": 5.844, "youngs_modulus_gpa": 22.038, "mean_coordination": 2.633, "mean_bond_length_angstrom": 2.913, "formation_energy_ev_per_atom": 0.011, "bulk_modulus_gpa": 18.454, "shear_modulus_gpa": 8.47, "failures": [], "structure_from_the_learned_potential": {"cubic_cell_side_angstrom": 15.012, "positions_angstrom": {"Sb": [[2.178, 11.681, 5.204], [13.813, 9.688, 3.903], [3.074, 6.032, 1.279], [7.981, 2.787, 6.661], [12.189, 1.516, 9.513], [11.936, 1.171, 0.98], [14.094, 4.036, 2.923], [0.976, 14.543, 9.627], [2.738, 3.372, 4.865], [7.454, 9.752, 12.762], [13.107, 10.294, 7.927], [5.359, 5.489, 8.975], [6.707, 5.098, 3.646], [13.735, 5.712, 8.881], [10.138, 5.038, 10.725], [6.464, 13.688, 6.551], [4.288, 12.65, 10.065], [14.306, 2.609, 6.661], [9.361, 13.835, 7.025], [12.852, 11.952, 0.582], [2.401, 7.99, 12.652], [10.364, 6.44, 1.971], [11.251, 8.629, 10.622], [9.948, 9.515, 4.449], [8.289, 0.247, 3.114], [4.134, 2.627, 11.64], [2.003, 10.117, 1.349], [14.539, 1.412, 12.706], [8.941, 12.959, 14.73], [5.463, 12.253, 2.295], [14.147, 7.342, 0.041], [6.864, 1.311, 8.969], [7.414, 1.834, 13.395], [5.099, 9.121, 8.777]], "Te": [[9.987, 0.628, 12.966], [13.288, 14.384, 11.22], [11.784, 9.527, 1.645], [9.683, 6.147, 13.685], [11.468, 2.976, 12.227], [12.975, 4.131, 0.372], [1.714, 3.207, 2.171], [9.466, 14.987, 9.589], [0.798, 5.06, 5.995], [10.558, 9.059, 13.521], [10.965, 13.625, 2.163], [6.986, 6.404, 12.703], [3.278, 12.398, 15.002], [2.235, 0.513, 12.339], [0.814, 7.864, 9.811], [14.434, 14.807, 14.978], [7.434, 5.853, 6.365], [12.863, 5.855, 11.561], [6.482, 8.576, 6.034], [11.125, 4.131, 8.102], [0.166, 9.906, 14.05], [7.705, 10.637, 0.78], [11.38, 11.871, 13.189], [10.857, 11.261, 9.455], [5.73, 0.118, 11.859], [13.272, 1.35, 3.459], [3.315, 6.996, 7.809], [7.708, 7.434, 2.393], [10.135, 1.225, 5.676], [7.441, 3.447, 10.788], [9.186, 2.575, 1.562], [7.991, 12.412, 12.003], [1.553, 12.344, 11.328], [2.935, 10.89, 8.263], [1.303, 0.953, 5.639], [4.358, 2.593, 14.56], [4.279, 2.954, 8.331], [7.621, 12.303, 4.305], [7.965, 7.853, 10.354], [0.175, 12.054, 3.047], [4.132, 8.487, 0.057], [4.046, 10.096, 3.726], [0.526, 7.366, 2.492], [12.781, 14.791, 7.079], [14.987, 2.797, 9.43], [14.785, 12.918, 7.504], [11.807, 7.657, 7.815], [5.717, 4.859, 0.362], [11.537, 7.147, 4.57], [6.877, 11.884, 8.721], [2.335, 14.554, 1.473], [8.83, 9.627, 7.13], [1.078, 5.655, 13.717], [4.15, 6.287, 3.997], [3.891, 14.296, 3.803], [4.119, 5.8, 11.645], [0.816, 9.275, 6.102], [6.721, 14.773, 0.728], [4.683, 10.038, 11.715], [3.487, 14.668, 8.12], [11.903, 11.377, 5.331], [10.104, 4.164, 3.642], [6.207, 1.66, 4.755], [13.957, 9.759, 10.767]]}}, "structure_relaxed_by_dft": {"cubic_cell_side_angstrom": 15.178, "positions_angstrom": {"Sb": [[2.116, 11.805, 5.173], [13.895, 9.684, 3.856], [3.087, 6.05, 1.179], [8.04, 2.931, 6.828], [12.28, 1.567, 9.563], [12.069, 1.269, 0.902], [14.129, 4.04, 3.098], [0.812, 14.572, 9.932], [2.995, 3.663, 4.908], [7.599, 9.778, 12.74], [13.436, 10.434, 7.824], [5.444, 5.478, 9.155], [6.656, 5.233, 3.793], [13.933, 5.576, 9.008], [10.238, 5.2, 10.945], [6.576, 14.17, 6.523], [4.151, 12.602, 10.478], [14.794, 2.486, 6.718], [9.453, 14.12, 7.159], [13.275, 11.779, 0.348], [2.329, 8.014, 12.533], [10.171, 6.666, 2.026], [11.474, 8.671, 10.492], [9.906, 9.77, 4.727], [8.545, 0.244, 3.119], [4.182, 2.458, 11.897], [2.092, 10.187, 1.357], [14.789, 1.426, 12.973], [9.121, 13.201, 14.904], [5.557, 12.368, 2.286], [14.228, 7.51, 0.081], [6.948, 1.443, 9.132], [7.436, 1.859, 13.662], [5.181, 9.117, 8.88]], "Te": [[10.05, 0.728, 13.162], [13.281, 14.689, 11.436], [11.977, 9.613, 1.571], [9.786, 6.105, 13.789], [11.597, 3.014, 12.263], [13.176, 4.169, 0.496], [1.594, 3.08, 2.49], [9.574, 0.004, 9.758], [0.986, 5.044, 6.279], [10.803, 9.167, 13.342], [10.893, 13.775, 1.943], [7.021, 6.429, 12.932], [3.246, 12.583, 0.017], [2.233, 0.383, 12.543], [0.975, 7.952, 9.829], [14.585, 14.918, 0.003], [7.434, 6.031, 6.49], [12.964, 5.94, 11.692], [6.56, 8.795, 6.287], [11.435, 4.344, 8.156], [0.15, 10.02, 14.205], [7.957, 10.817, 0.603], [11.662, 11.895, 13.195], [11.077, 11.319, 9.321], [5.874, 0.078, 12.067], [13.116, 1.386, 3.515], [3.426, 7.037, 7.883], [7.464, 7.556, 2.444], [10.207, 1.359, 5.851], [7.415, 3.525, 11.053], [9.298, 2.639, 1.538], [8.456, 12.251, 11.471], [1.328, 12.18, 11.368], [3.275, 11.075, 8.239], [1.699, 0.756, 5.822], [4.298, 2.621, 14.799], [4.387, 2.995, 8.433], [7.699, 12.629, 4.351], [7.896, 7.818, 10.515], [0.103, 12.102, 3.08], [4.128, 8.492, 0.049], [4.032, 10.22, 3.719], [0.524, 7.414, 2.493], [12.968, 14.924, 7.12], [0.003, 2.657, 9.491], [14.932, 13.043, 7.623], [12.488, 7.687, 7.604], [5.74, 4.869, 0.418], [11.383, 7.337, 4.568], [6.869, 12.078, 9.229], [2.234, 14.676, 1.561], [9.0, 9.848, 7.433], [0.967, 5.864, 13.801], [4.006, 6.378, 4.016], [4.128, 14.439, 3.706], [4.128, 5.887, 11.784], [0.792, 9.452, 6.183], [6.866, 14.929, 0.784], [4.743, 10.533, 12.344], [3.143, 14.991, 8.01], [12.063, 11.509, 5.304], [10.003, 4.33, 3.6], [6.283, 1.538, 5.058], [14.181, 9.799, 10.702]]}}, "run_times": ["melt and quench on a learned NEP in LAMMPS, and an anneal on PET-MAD-S 1.6, 6 runs (97 to 102 atoms): 1,149 to 1,342 s each on 4 vCPUs (AMD EPYC).", "r²SCAN+rVV10 relaxation in VASP, 6 runs (97 to 102 atoms): 939 to 1,903 s each on 16 vCPUs (AMD EPYC, Intel Xeon).", "a step, with no result, 4 runs: 70 to 132 s each on 16 vCPUs (AMD EPYC, Intel Xeon).", "r²SCAN+rVV10 elastic constants in VASP, 6 runs (97 to 102 atoms): 993 to 1,885 s each on 16 vCPUs (AMD EPYC, Intel Xeon).", "HSE06 levels in VASP, 4 runs (97 to 102 atoms): 180 to 249 s each on 16 vCPUs (AMD EPYC, Intel Xeon).", "r²SCAN optical spectrum in VASP, 4 runs (97 to 102 atoms): 774 to 1,407 s each on 16 vCPUs (AMD EPYC)."]}